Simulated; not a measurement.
{"formula": "EuSi", "space_group": "Cmcm", "property": "magnetic ground state among collinear orders", "method": {"name": "r²SCAN", "program": "dft", "known_error": "On compounds whose moments are Eu's in our tests, it told rightly whether a magnet has a net moment or is an antiferromagnet in 40 of 65, gave a net moment to 25 of the 51 antiferromagnets, and gave moments to all 6 that have no magnetic order. Its competing phases and elements may have used one too. Put on one zero, their energies agreed within 0.13 meV per atom in nine of ten, but about one magnetic run in fifty ended in another state."}, "notes": ["The moments are spins alone, and a site's is that within a sphere whose radius is about 0.4 of its atom's shortest bond.", "The polarisation is averaged over about 0.1 eV.", "Eu's filled 4f levels lie too high, and can add states of one spin at the Fermi level, so the polarisation may be far too large.", "r²SCAN puts Eu's filled 4f levels too high, which narrows the gap of a compound of divalent Eu or closes it, and its volume can be 5% too small.", "r²SCAN can choose the wrong magnetic order in a metal."], "caution": "Some of these results are doubtful; see the notes after them.", "values": {"magnetic_order": "ferromagnetic", "kind_of_order_is_decided_in_this_method": true, "net_moment_μB_per_formula_unit": 7.16, "magnetisation_T": 1.67, "site_moments_μB": {"Eu": 6.82, "Si": -0.05}, "spin_polarisation_at_fermi_level_percent": 77, "list_of_orders": [{"order": "parallel spins", "energy_meV_per_magnetic_atom": 0}, {"order": "spins opposed in all of the Eu–Eu pairs at 3.71 Å, none at 3.85 Å and all at 5.99 Å", "energy_meV_per_magnetic_atom": 17.5}, {"order": "spins opposed in 1/4 of the Eu–Eu pairs at 3.71 Å, 1/4 at 3.85 Å and half at 5.99 Å", "energy_meV_per_magnetic_atom": 30}, {"order": "spins opposed in half of the Eu–Eu pairs at 3.71 Å, half at 3.85 Å and none at 5.99 Å", "energy_meV_per_magnetic_atom": 43}]}, "structure": {"cell": {"a": 4.577, "b": 11.075, "c": 3.937}, "sites": [["Eu", "4c", 0, 0.1419, 0.25], ["Si", "4c", 0, 0.4345, 0.25]], "relaxed_in": "r²SCAN", "starting_structure": "a calculated one from the Materials Project"}, "ground_state": {"method": "r²SCAN", "program": "dft", "energy_above_hull_meV_per_atom": 0}, "notes_on_the_results": {"notes": ["By their coarse meshes of k-points, the list's energies can be several meV off.", "This is the lowest state found from ten collinear starts. The list's distances and energies, per Eu, are from rougher runs with fewer k-points, on the structure relaxed from parallel spins. With the two compared states relaxed and with the full k-points, the best other state lies 14.8 meV per Eu higher. The list leaves out further states, from +47 up."]}}